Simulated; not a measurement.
{"material": "P4/nmm TaMoN(001) on Pm-3m BaMoO₃(100)", "family": "joints between two conductors", "design": {"substrate": "BaMoO3", "film": "TaMoN", "fit": 1}, "method": "Our DFT code. r²SCAN+rVV10 with PAW at 480 eV and a dipole correction, on two stoichiometric slabs that meet at one interface, in vacuum. Each slab is about 12 Å thick. The learned potential PET-MAD, with D3, thins the strained film, relaxes each slab's far face, and searches the placings of a few stored endings. It moves a magnetic metal, and some other magnets, only as a whole, and those thin as a usual metal does. For up to three pairs of endings, DFT then relaxes up to 6 Å on each side of the interface, with the rest of the film rigid, and the same atoms of each slab alone. The values are those of the pair with the highest work of separation less the cost of its two cuts, which is the potential's less what the bare slabs gain in DFT. The crystals were relaxed once beforehand in VASP's r²SCAN+rVV10, and PET-MAD ranked their faces.", "check_against_measurements": {"summary": "The works were compared with published values for 30 pairs. The 6 pairs of solid elements, whose values rest on estimated surface energies, were 0.27 J/m² off (root mean square), but the 24 of a metal on a carbide, nitride or boride, mostly measured as liquid drops and then raised by 28% (the median by which the solid metals' calculated surface energies exceed their liquids' measured surface tensions), were 1.3 J/m² too high on average, and their differences hardly beat predicting none (1.15 against 1.26 J/m²). The work functions of 41 faces, nearly all of elements, were 0.31 eV off, and 0.11 eV too low on average. Works between other compounds, and the distance, are unchecked. About a fifth of the library was added after this comparison: most of its magnets, ordered alloys and semimetals, every crystal of over 24 atoms, and those with Pr, Nd or a noble gas.", "properties": {"work of separation": {"bar": "missed, with an error in a change of 1.18 J/m², against a bar of 0.45 and 1.44 for predicting no change", "least_change_taken_as_resolved": "1.45 J/m²"}, "contact potential": {"bar": "missed, with an error in a change of 0.41 eV, against a bar of 0.30 and 0.82 for predicting no change", "least_change_taken_as_resolved": "0.45 eV"}}}, "no_result": "The electrons did not reach self-consistency.", "run_times": ["structure search with the learned potential PET-MAD and D3 (183 atoms): 286 s on 16 vCPUs (AMD EPYC).", "a step, with no result: 3,391 s on 16 vCPUs (AMD EPYC).", "r²SCAN+rVV10 relaxation of a slab in our DFT code, 2 runs (75 atoms): 188 to 269 s each on 16 vCPUs (AMD EPYC, Intel Xeon).", "r²SCAN+rVV10 relaxation of a slab in our DFT code, 2 runs (108 to 183 atoms): 110 to 506 s each on 16 vCPUs (AMD EPYC, Intel Xeon)."]}